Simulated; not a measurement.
{"series": "H that leaves one passivated site, to end in a nearby bond (at H109, a dangling bond on Si, backed by two Si and one Ge (a model of the Pb1 centre)) in a stack of SiO₂ on strained Si₀.₇₅Ge₀.₂₅(001), by the charge", "what_changes": "the charge", "about": "These values are gathered from the members' own records, and the series may have further members that aren't given here. A pair of members is compared in the methods that have both. The methods disagree on it if two put it in opposite orders, each by more than any stated margin, and it's otherwise too close to tell if one is within that margin. Signs are counted likewise. A percentage is null where the mean size is within the margin. Agreement between methods doesn't show that they're right.", "quantities": [{"quantity": "the reverse barrier, in eV", "methods_and_checks": [{"for": ["−1", "+1"], "about": "Plane-wave PAW DFT, with waves that fade out about a cutoff of 510 eV and end at 561, the one k-point (¼, ¼, ¼) and 0.01 eV of Gaussian smearing. A learned potential proposed each route, and r²SCAN and HSE06 each relaxed its ends and its elastic band, unless a member's note says otherwise. The other hybrids are single points on HSE06's path, and the other functionals on r²SCAN's. Each member has its own lowest route, so the partner atoms can differ, as well as what the series changes. A route has a start and an end. Each is this route's own local minimum, with the reactants or the products side by side, and their lowest form can lie well under it. Against 10 measured activation energies of H₂'s reaction with dangling bonds and of the H's loss, with zero-point terms, HSE06 was 0.35 eV off on average (16% of their size). That missed our marks, but beat predicting no change between like cases. The others' mean misses were: HISS 0.36 eV (17%), r²SCAN 0.39 eV (18%). At the Si and Ge of a channel, its barriers counted from H₂ in the gas were on average 0.33 eV too low (21%), and its energies to free an H atom 0.48 eV too high (18%). Some of the measured barriers count from H₂ dissolved in the oxide, which could move that first error by 0.1 eV (6%) either way. Those are all in Si, SiGe, SiC or SiO₂, and no other material's, passivant's or step's energy was checked. On SiO₂ on strained Si₀.₇₅Ge₀.₂₅(001): The disorder of so small a cell leaves a built-in field of about 0.5 V/nm in the film, in HSE06, which shifts its levels with depth. The alloy's order has two planes of pure Si and two of half Ge in turn, which a trend with depth will follow. The three planes beside interface 2 have no Ge."}, {"for": ["no added charge"], "about": "Plane-wave PAW DFT, with waves that fade out about a cutoff of 510 eV and end at 561, the one k-point (¼, ¼, ¼) and 0.01 eV of Gaussian smearing. A learned potential proposed each route, and r²SCAN and HSE06 each relaxed its ends and its elastic band, unless a member's note says otherwise. The other hybrids are single points on HSE06's path, and the other functionals on r²SCAN's. Each member has its own lowest route, so the partner atoms can differ, as well as what the series changes. A route has a start and an end. Each is this route's own local minimum, with the reactants or the products side by side, and their lowest form can lie well under it. Against 10 measured activation energies of H₂'s reaction with dangling bonds and of the H's loss, with zero-point terms, HSE06 was 0.35 eV off on average (16% of their size). That missed our marks, but beat predicting no change between like cases. The others' mean misses were: HISS 0.36 eV (17%), r²SCAN 0.39 eV (18%). At the Si and Ge of a channel, its barriers counted from H₂ in the gas were on average 0.33 eV too low (21%), and its energies to free an H atom 0.48 eV too high (18%). Some of the measured barriers count from H₂ dissolved in the oxide, which could move that first error by 0.1 eV (6%) either way. Those are all in Si, SiGe, SiC or SiO₂, and no other material's, passivant's or step's energy was checked. On SiO₂ on strained Si₀.₇₅Ge₀.₂₅(001): The disorder of so small a cell leaves a built-in field of about 0.5 V/nm in the film, in HSE06, which shifts its levels with depth. The alloy's order has two planes of pure Si and two of half Ge in turn, which a trend with depth will follow. The three planes beside interface 2 have no Ge."}], "members": [{"member": "−1", "note": "It breaks Si85–Si94 and Si102–H209. It forms Si85–H209 and Si94–H209. In r²SCAN another route's end, with the products placed otherwise, lies 0.24 eV under this one's, so the barrier from there is that much higher.", "HSE06": 0.32, "HISS": 0.34, "r²SCAN": 0.38}, {"member": "no added charge", "note": "It breaks Si94–Si101 and Si102–H209. It forms Si94–H209 and Si101–H209.", "HSE06": 0.63, "HISS": 0.74, "r²SCAN": 0.62, "RPBE": 0.54}, {"member": "+1", "note": "It breaks Si94–Si101 and Si102–H209. It forms Si94–H209 and Si101–H209.", "HSE06": 0.58, "HISS": 0.71, "r²SCAN": 0.57}], "agreement": {"margin": 0.05, "all methods": {"on_each_member's_sign": {"agree": 3, "disagree": 0}, "on_each_pair's_order": {"agree": 2, "disagree": 0, "too_close_to_tell": 1}}, "HISS against HSE06": {"on_each_member's_sign": {"agree": 3, "disagree": 0}, "on_each_pair's_order": {"agree": 2, "disagree": 0, "too_close_to_tell": 1}, "mean_difference": 0.0867, "mean_absolute_difference_as_percent_of_the_mean_size": 17.0, "mean_absolute_difference_in_changes_between_members_as_percent_of_their_mean_size": 35.5}, "r²SCAN against HSE06": {"on_each_member's_sign": {"agree": 3, "disagree": 0}, "on_each_pair's_order": {"agree": 2, "disagree": 0, "too_close_to_tell": 1}, "mean_difference": 0.0133, "mean_absolute_difference_as_percent_of_the_mean_size": 5.2, "mean_absolute_difference_in_changes_between_members_as_percent_of_their_mean_size": 22.6}}}, {"quantity": "the top's height over the separated reactants, with the site neutral, any molecule in the gas and any carrier at the band edge of Si₀.₇₅Ge₀.₂₅, in eV", "methods_and_checks": [{"for": ["−1", "+1"], "about": "Plane-wave PAW DFT, with waves that fade out about a cutoff of 510 eV and end at 561, the one k-point (¼, ¼, ¼) and 0.01 eV of Gaussian smearing. A learned potential proposed each route, and r²SCAN and HSE06 each relaxed its ends and its elastic band, unless a member's note says otherwise. The other hybrids are single points on HSE06's path, and the other functionals on r²SCAN's. Each member has its own lowest route, so the partner atoms can differ, as well as what the series changes. A route has a start and an end. Each is this route's own local minimum, with the reactants or the products side by side, and their lowest form can lie well under it. Against 10 measured activation energies of H₂'s reaction with dangling bonds and of the H's loss, with zero-point terms, HSE06 was 0.35 eV off on average (16% of their size). That missed our marks, but beat predicting no change between like cases. The others' mean misses were: HISS 0.36 eV (17%), r²SCAN 0.39 eV (18%). At the Si and Ge of a channel, its barriers counted from H₂ in the gas were on average 0.33 eV too low (21%), and its energies to free an H atom 0.48 eV too high (18%). Some of the measured barriers count from H₂ dissolved in the oxide, which could move that first error by 0.1 eV (6%) either way. Those are all in Si, SiGe, SiC or SiO₂, and no other material's, passivant's or step's energy was checked. On SiO₂ on strained Si₀.₇₅Ge₀.₂₅(001): The disorder of so small a cell leaves a built-in field of about 0.5 V/nm in the film, in HSE06, which shifts its levels with depth. The alloy's order has two planes of pure Si and two of half Ge in turn, which a trend with depth will follow. The three planes beside interface 2 have no Ge."}, {"for": ["no added charge"], "about": "Plane-wave PAW DFT, with waves that fade out about a cutoff of 510 eV and end at 561, the one k-point (¼, ¼, ¼) and 0.01 eV of Gaussian smearing. A learned potential proposed each route, and r²SCAN and HSE06 each relaxed its ends and its elastic band, unless a member's note says otherwise. The other hybrids are single points on HSE06's path, and the other functionals on r²SCAN's. Each member has its own lowest route, so the partner atoms can differ, as well as what the series changes. A route has a start and an end. Each is this route's own local minimum, with the reactants or the products side by side, and their lowest form can lie well under it. Against 10 measured activation energies of H₂'s reaction with dangling bonds and of the H's loss, with zero-point terms, HSE06 was 0.35 eV off on average (16% of their size). That missed our marks, but beat predicting no change between like cases. The others' mean misses were: HISS 0.36 eV (17%), r²SCAN 0.39 eV (18%). At the Si and Ge of a channel, its barriers counted from H₂ in the gas were on average 0.33 eV too low (21%), and its energies to free an H atom 0.48 eV too high (18%). Some of the measured barriers count from H₂ dissolved in the oxide, which could move that first error by 0.1 eV (6%) either way. Those are all in Si, SiGe, SiC or SiO₂, and no other material's, passivant's or step's energy was checked. On SiO₂ on strained Si₀.₇₅Ge₀.₂₅(001): The disorder of so small a cell leaves a built-in field of about 0.5 V/nm in the film, in HSE06, which shifts its levels with depth. The alloy's order has two planes of pure Si and two of half Ge in turn, which a trend with depth will follow. The three planes beside interface 2 have no Ge."}], "members": [{"member": "−1", "note": "It breaks Si85–Si94 and Si102–H209. It forms Si85–H209 and Si94–H209. In r²SCAN another route's end, with the products placed otherwise, lies 0.24 eV under this one's, so the barrier from there is that much higher.", "HSE06": 2.87, "HISS": 3.13, "r²SCAN": 2.84}, {"member": "no added charge", "note": "It breaks Si94–Si101 and Si102–H209. It forms Si94–H209 and Si101–H209.", "HSE06": 2.67, "HISS": 2.94, "r²SCAN": 2.59, "RPBE": 2.42}, {"member": "+1", "note": "It breaks Si94–Si101 and Si102–H209. It forms Si94–H209 and Si101–H209.", "HSE06": 2.51, "HISS": 2.54, "r²SCAN": 2.61}], "agreement": {"margin": 0.05, "all methods": {"on_each_member's_sign": {"agree": 3, "disagree": 0}, "on_each_pair's_order": {"agree": 2, "disagree": 0, "too_close_to_tell": 1}}, "HISS against HSE06": {"on_each_member's_sign": {"agree": 3, "disagree": 0}, "on_each_pair's_order": {"agree": 3, "disagree": 0}, "mean_difference": 0.187, "mean_absolute_difference_as_percent_of_the_mean_size": 7.0, "mean_absolute_difference_in_changes_between_members_as_percent_of_their_mean_size": 66.7}, "r²SCAN against HSE06": {"on_each_member's_sign": {"agree": 3, "disagree": 0}, "on_each_pair's_order": {"agree": 2, "disagree": 0, "too_close_to_tell": 1}, "mean_difference": -0.00333, "mean_absolute_difference_as_percent_of_the_mean_size": 2.6, "mean_absolute_difference_in_changes_between_members_as_percent_of_their_mean_size": 50.0}}}]}